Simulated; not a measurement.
{"formula": "Cu2CdGeTe2S2", "space_group": "Fmm2", "property": "Seebeck coefficient against doping and temperature", "of": {"carriers": "holes"}, "method": {"name": "Boltzmann equation at a constant relaxation time, on r²SCAN's bands with spin–orbit coupling", "program": "The DFT code and BoltzTraP2 26.3.1", "known_error": "In our tests on 18 doped crystals with gaps under 1 eV in r²SCAN, it missed 76 measured coefficients by 24 μV/K in the median, and nine in ten by under 100."}, "notes": ["BoltzTraP2 interpolated the bands from 285 k-points that symmetry leaves distinct, and misses further points near the edges by about 1 meV.", "The undoped values hang on the gap, and the coefficient above all on the assumption that electrons and holes have the same relaxation time.", "Each mass is that of one parabolic band with as many holes and the same conductivity or Seebeck coefficient. Those are of the holes alone, and count the undoped crystal's own among them.", "The values without an axis are for grains of all orientations side by side.", "While one sign of carrier conducts, the coefficient depends on how the relaxation time changes with energy, and not on its length. The second set of values has scattering in proportion to the density of states, which in doped crystals missed measurements by more, nearly always falling short, and sometimes had the wrong sign.", "Doping only moves the Fermi level in the static crystal's bands, which is crude at 10²¹ per cm³. Phonon drag and polarons are left out, and whether the crystal can be so doped or so heated isn't calculated.", "The remaining notes are on the crystal's structure and ground state.", "r²SCAN puts Cu's and Ag's filled d levels too high, so such a compound's gap is typically 0.6 to 1.1 eV too narrow, and can close."], "caution": "Some of these results are doubtful; see the notes after them.", "values": {"net_doping_per_cm3": [1e+18, 1e+19, 1e+20, 1e+21], "seebeck_coefficient_microvolt_per_K": {"300 K": [409, 270, 144, 70], "600 K": [-62, 218, 252, 113], "900 K": [-62, -4, 256, 145]}, "seebeck_coefficient_with_scattering_by_density_of_states_microvolt_per_K": {"300 K": [224, 157, 38, 34], "600 K": [-201, -105, 100, 53], "900 K": [-157, -158, -24, 69]}, "seebeck_coefficient_by_axis_microvolt_per_K": {"a": {"300 K": [437, 274, 147, 74], "600 K": [93, 318, 260, 114], "900 K": [58, 126, 287, 141]}, "b": {"300 K": [245, 237, 139, 63], "600 K": [-271, -123, 237, 142], "900 K": [-213, -203, 110, 204]}, "c": {"300 K": [377, 264, 130, 47], "600 K": [-156, 103, 220, 95], "900 K": [-144, -109, 187, 136]}}, "conductivity_over_relaxation_time_1e18_per_ohm_m_s": {"300 K": [0.057, 0.52, 4.4, 33], "600 K": [0.54, 0.6, 3.8, 31], "900 K": [2.1, 2.0, 3.7, 28]}, "conductivity_over_relaxation_time_by_axis_1e18_per_ohm_m_s": {"a": {"300 K": [0.12, 1.2, 9.9, 82], "600 K": [0.81, 1.2, 8.9, 75], "900 K": [3.2, 3.3, 8.3, 67]}, "b": {"300 K": [0.015, 0.11, 0.76, 5.1], "600 K": [0.41, 0.24, 0.68, 5.3], "900 K": [1.7, 1.4, 0.95, 6.0]}, "c": {"300 K": [0.034, 0.3, 2.5, 12], "600 K": [0.41, 0.36, 1.8, 11], "900 K": [1.6, 1.4, 1.7, 10]}}, "undoped_seebeck_coefficient_microvolt_per_K": {"300 K": -174, "600 K": -96, "900 K": -68}, "undoped_seebeck_coefficient_with_scattering_by_density_of_states_microvolt_per_K": {"300 K": -311, "600 K": -203, "900 K": -156}, "undoped_seebeck_coefficient_by_axis_microvolt_per_K": {"a": {"300 K": 28, "600 K": 50, "900 K": 50}, "b": {"300 K": -420, "600 K": -274, "900 K": -214}, "c": {"300 K": -269, "600 K": -178, "900 K": -148}}, "undoped_conductivity_over_relaxation_time_1e18_per_ohm_m_s": {"300 K": 0.024, "600 K": 0.57, "900 K": 2.2}, "undoped_conductivity_over_relaxation_time_by_axis_1e18_per_ohm_m_s": {"a": {"300 K": 0.033, "600 K": 0.8, "900 K": 3.2}, "b": {"300 K": 0.019, "600 K": 0.46, "900 K": 1.7}, "c": {"300 K": 0.02, "600 K": 0.44, "900 K": 1.6}}, "undoped_carriers_of_each_sign_per_cm3": {"300 K": 1.3e+17, "600 K": 3.9e+18, "900 K": 1.8e+19}, "fermi_level_below_the_valence_band_top_eV": {"300 K": [-0.06, 0.0, 0.09, 0.23], "600 K": [-0.14, -0.09, 0.04, 0.22], "900 K": [-0.17, -0.15, -0.03, 0.19]}, "conductivity_mass_in_electron_masses": {"300 K": [0.52, 0.54, 0.64, 0.85], "600 K": [0.7, 0.7, 0.75, 0.92], "900 K": [0.85, 0.85, 0.87, 1.0]}, "seebeck_mass_in_electron_masses": {"300 K": [0.74, 0.8, 1.2, 2.4], "600 K": [1.4, 1.4, 1.6, 2.1], "900 K": [1.8, 1.8, 1.8, 1.9]}, "highest_power_factor_over_relaxation_time_1e10_W_per_m_K2_s": {"300 K": 17, "600 K": 41, "900 K": 59}, "doping_at_that_power_factor_per_cm3": {"300 K": 7e+20, "600 K": 7e+20, "900 K": 8e+20}, "seebeck_coefficient_at_that_power_factor_microvolt_per_K": {"300 K": 84, "600 K": 137, "900 K": 158}, "with_a_coefficient_of_at_least_100_microvolt_per_K": {"highest_power_factor_over_relaxation_time_1e10_W_per_m_K2_s": {"300 K": 16}, "doping_at_that_power_factor_per_cm3": {"300 K": 4e+20}, "seebeck_coefficient_at_that_power_factor_microvolt_per_K": {"300 K": 101}}, "gap_of_these_bands_eV": 0.2}, "structure": {"cell": {"a": 8.24, "b": 8.286, "c": 11.227}, "sites": [["Cu", "8b", 0.25, 0.25, 0], ["Cd", "4a", 0, 0, 0.2054], ["Ge", "4a", 0, 0, 0.716], ["Te", "8c", 0, 0.2394, 0.8628], ["S", "8d", 0.2224, 0, 0.5915]], "relaxed_in": "r²SCAN", "starting_structure": "a calculated one from the Open Quantum Materials Database"}, "ground_state": {"method": "r²SCAN", "program": "dft", "energy_above_hull_meV_per_atom": 64, "magnetic_order": "none"}, "notes_on_the_results": {"notes": ["The undoped crystal's own electrons and holes change the coefficient by 10 μV/K or more up to 10¹⁸ per cm³ at 300 K, up to 10¹⁹ at 600 K and up to 10²⁰ at 900 K, and the second set's often at heavier doping and lower temperature too. Those values, of which some even have their sign reversed, hang on the gap, and on giving electrons and holes the same relaxation time. r²SCAN usually makes a gap too narrow. HSE06 gives these bands a gap of 0.72 eV.", "The bands have a gap of 0.20 eV, against a gap of 0.23 eV without spin–orbit coupling.", "Within 0.3 eV of their top, the valence bands have maxima at Γ (one valley), at the zone-boundary point k = (1, 0, 0) (one valley, 0.12 eV lower) and at a point near k = (0, 0.03, 0) (one valley, in one spin–orbit branch, 0.27 eV lower). Here k is in the reciprocal axes of the conventional cell. Valleys with a barrier of under 15 meV between them count as one. Where the coupling parts the spins, a valley that is named for a point may lie beside it.", "The highest power factor is sought among the dopings of 10¹⁷ to 10²¹ per cm³ that give the coefficient the carriers' own sign, and leave the Fermi level within 0.5 eV of the gap. At 300 K its coefficient is under 100 μV/K in size, so the carriers' own conduction of heat would leave a poor thermoelectric."]}, "run_times": {"this_property": ["r²SCAN+SOC single point with band energies, 4 runs (8 atoms, 5×5×5 k-mesh): from 20 s (bands at 45 k-points) to 35 s (bands at 114 k-points) on 16 vCPUs (AMD EPYC), summing to 1.8 min.", "BoltzTraP2, band interpolation and Boltzmann transport (8 atoms, 10 bands, 285 irreducible k-points): 14 s on 4 vCPUs (Intel Xeon).", "BoltzTraP2, band interpolation and search for valleys (8 atoms, 10 bands, 285 irreducible k-points): 15 s on 4 vCPUs (Intel Xeon).", "Together these used 31 vCPU-minutes."]}}